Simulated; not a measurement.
{"material": "amorphous Si₀.₉Mg₀.₁O₁.₉ on monolayer MoS₂", "family": "amorphous insulators on monolayer channels", "design": {"channel": "MoS2", "host": "Si", "guest": "Mg", "share": 0.1, "nitrogen": 0}, "what": "one cell of amorphous Si₀.₉Mg₀.₁O₁.₉", "formula": "Mg4O76Si36", "method": "Quenched from the melt with the learned potential PET-MAD, which also gave the vibrations, and relaxed with its cell in r²SCAN (our DFT code). The gap with vibrations is from one snapshot, so its difference from the gap at rest is noisy. A gap is at Γ. It passes over one filled level for every 20 anions, and up to as many empty ones that are spread over fewer than ten atoms. The optical permittivity is from r²SCAN in VASP.", "check_against_measurements": {"summary": "This method failed its check, against 20 barriers for holes by photoemission on MoS₂ and WS₂ of one or more layers. A change of insulator was 1.31 eV off (root mean square), where 0.5 was allowed and predicting no change gives 1.28. The values were 1.0 eV off, and the worst, one each of TiO₂ and ZnO, 2.5 eV. Three changes of channel on silica were 0.95 eV off, against 0.57. Six conduction edges by internal photoemission were from 0.4 eV too low to 1.4 eV too high. These figures are from before hydrogen was tethered to the anions in the melt. The channel's gap, which the barrier for electrons subtracts, is unchecked, as are the density, the permittivity and the bonds.", "properties": {}}, "caveats": ["By our own rule, a cell is partly crystallised if its cations' strongest Bragg peak is over half a perfect crystal's. Glassy ones have 0.15 to 0.4 of it, and some lie between.", "The hybrid's gaps of these glasses can miss those of real films by about 2 eV either way. Silica's is 9.9 eV against a measured 8.9 (Afanas'ev and Stesmans, 2000)."], "quench_ps": 13.8, "partly_crystallised": false, "density_g_cm3": 2.4, "optical_permittivity_zz": 2.244, "gap_ev": {"r2scan": 5.203, "hse06": 6.317, "dielectric_dependent_pbe0": 9.064, "dielectric_dependent_pbe0_with_vibrations": 8.417}, "cations": {"Mg": {"anions_around": 4.5, "median_bond_angstrom": 2.038}, "Si": {"anions_around": 4.0, "median_bond_angstrom": 1.619}}, "largest_force_left_ev_angstrom": 0.065, "structure_from_learned_potential": {"lattice_angstrom": [[11.739, 0.0, 0.0], [0.0, 11.739, 0.0], [0.0, 0.0, 11.739]], "sites_fractional": [["O", 0.2859, 0.0007, 0.5371], ["Mg", 0.5648, 0.1582, 0.0786], ["O", 0.0606, 0.8198, 0.113], ["O", 0.7995, 0.3768, 0.6006], ["Si", 0.0946, 0.4011, 0.811], ["O", 0.8266, 0.7698, 0.7066], ["Si", 0.7016, 0.61, 0.2146], ["O", 0.6104, 0.7508, 0.6619], ["Si", 0.5116, 0.4761, 0.7775], ["O", 0.4193, 0.3069, 0.5283], ["O", 0.3249, 0.7911, 0.6017], ["Si", 0.8588, 0.437, 0.9182], ["O", 0.2426, 0.2874, 0.0973], ["Si", 0.3598, 0.9885, 0.1986], ["O", 0.4917, 0.0274, 0.181], ["O", 0.3416, 0.9466, 0.3289], ["Si", 0.2362, 0.727, 0.5162], ["Si", 0.427, 0.1681, 0.8668], ["O", 0.4857, 0.0447, 0.8839], ["Si", 0.1925, 0.8303, 0.0568], ["O", 0.1331, 0.0332, 0.3841], ["O", 0.2664, 0.9532, 0.7582], ["O", 0.6964, 0.734, 0.282], ["O", 0.3677, 0.5141, 0.0251], ["O", 0.6374, 0.6985, 0.8804], ["Si", 0.8426, 0.0414, 0.4066], ["O", 0.1853, 0.8247, 0.4329], ["O", 0.0765, 0.0962, 0.6731], ["Si", 0.8226, 0.0958, 0.0542], ["O", 0.6617, 0.9858, 0.7729], ["O", 0.6141, 0.4165, 0.7076], ["Si", 0.0968, 0.4763, 0.2182], ["O", 0.4855, 0.834, 0.8253], ["O", 0.1318, 0.6698, 0.5841], ["O", 0.633, 0.506, 0.2726], ["O", 0.4123, 0.465, 0.3651], ["O", 0.0435, 0.5826, 0.2887], ["Si", 0.7883, 0.795, 0.371], ["Si", 0.1961, 0.2389, 0.9726], ["O", 0.1493, 0.5071, 0.7416], ["O", 0.8983, 0.7146, 0.3854], ["Si", 0.5254, 0.9594, 0.7816], ["Si", 0.2732, 0.5867, 0.0853], ["O", 0.4907, 0.25, 0.9549], ["Mg", 0.1701, 0.0414, 0.8504], ["Si", 0.0678, 0.1537, 0.3801], ["Si", 0.9156, 0.5898, 0.3311], ["O", 0.5726, 0.4846, 0.9106], ["O", 0.1499, 0.5201, 0.0998], ["O", 0.7692, 0.1205, 0.9264], ["O", 0.2419, 0.258, 0.6489], ["Si", 0.7272, 0.3366, 0.7116], ["O", 0.9911, 0.4464, 0.8898], ["O", 0.7344, 0.8082, 0.4967], ["Si", 0.9623, 0.0162, 0.6541], ["Si", 0.1096, 0.2257, 0.6308], ["O", 0.826, 0.9206, 0.3284], ["O", 0.0239, 0.6859, 0.7785], ["O", 0.2892, 0.6253, 0.4406], ["O", 0.9075, 0.01, 0.5282], ["Si", 0.641, 0.3665, 0.2576], ["Si", 0.0684, 0.6, 0.6813], ["O", 0.9951, 0.384, 0.2002], ["Si", 0.3744, 0.2941, 0.6578], ["Si", 0.9429, 0.7954, 0.7753], ["O", 0.5725, 0.3123, 0.366], ["O", 0.0438, 0.3114, 0.7166], ["O", 0.7997, 0.3556, 0.8261], ["O", 0.2996, 0.8934, 0.1156], ["O", 0.9117, 0.989, 0.0552], ["O", 0.5752, 0.3212, 0.1453], ["O", 0.0922, 0.156, 0.9542], ["O", 0.8689, 0.0634, 0.741], ["Si", 0.4383, 0.3331, 0.3935], ["Si", 0.237, 0.9517, 0.4192], ["O", 0.1331, 0.2268, 0.2847], ["O", 0.3148, 0.6181, 0.2175], ["O", 0.7164, 0.087, 0.4024], ["O", 0.8317, 0.3974, 0.0459], ["O", 0.7753, 0.3311, 0.2509], ["Si", 0.3323, 0.9267, 0.6455], ["O", 0.0732, 0.2278, 0.4983], ["Si", 0.5476, 0.722, 0.7796], ["Mg", 0.4777, 0.3985, 0.0323], ["O", 0.4762, 0.6068, 0.7552], ["Si", 0.8764, 0.3273, 0.1559], ["O", 0.2399, 0.7072, 0.0212], ["Si", 0.7353, 0.7315, 0.6112], ["O", 0.2954, 0.1578, 0.908], ["O", 0.7073, 0.0787, 0.1278], ["O", 0.3984, 0.4062, 0.7396], ["O", 0.6557, 0.6145, 0.0847], ["Si", 0.3032, 0.5422, 0.3322], ["O", 0.4368, 0.1962, 0.732], ["O", 0.8804, 0.4941, 0.4246], ["Si", 0.2546, 0.2231, 0.2209], ["O", 0.8946, 0.2001, 0.1083], ["O", 0.0062, 0.8955, 0.7033], ["O", 0.7941, 0.5584, 0.9108], ["O", 0.6963, 0.2022, 0.7202], ["Si", 0.9965, 0.8921, 0.0099], ["O", 0.1918, 0.3523, 0.8931], ["O", 0.8354, 0.5778, 0.2188], ["Mg", 0.6407, 0.0282, 0.2702], ["O", 0.3583, 0.2578, 0.307], ["O", 0.7539, 0.5984, 0.5788], ["Si", 0.7464, 0.094, 0.7922], ["O", 0.9601, 0.5324, 0.63], ["O", 0.2782, 0.096, 0.1771], ["O", 0.9365, 0.1268, 0.3477], ["Si", 0.6663, 0.5871, 0.9508], ["O", 0.4662, 0.9675, 0.6581], ["O", 0.2033, 0.4465, 0.3045], ["Si", 0.8484, 0.4991, 0.5586], ["O", 0.1295, 0.915, 0.9565], ["O", 0.9248, 0.8317, 0.9077]]}, "structure_after_r2scan": {"lattice_angstrom": [[11.704, -0.313, -0.347], [-0.313, 11.917, -0.154], [-0.347, -0.154, 11.548]], "sites_fractional": [["O", 0.2699, 0.9935, 0.547], ["Mg", 0.5607, 0.1591, 0.0764], ["O", 0.0588, 0.822, 0.1271], ["O", 0.7905, 0.3837, 0.5942], ["Si", 0.0918, 0.4088, 0.804], ["O", 0.8365, 0.7686, 0.703], ["Si", 0.7061, 0.6022, 0.2152], ["O", 0.6152, 0.7551, 0.6599], ["Si", 0.5134, 0.4792, 0.7694], ["O", 0.4235, 0.2985, 0.5262], ["O", 0.3148, 0.7894, 0.6126], ["Si", 0.8638, 0.4387, 0.9224], ["O", 0.2404, 0.2803, 0.087], ["Si", 0.3619, 0.992, 0.2043], ["O", 0.4936, 0.0305, 0.1841], ["O", 0.3438, 0.9643, 0.3389], ["Si", 0.2338, 0.7225, 0.513], ["Si", 0.4175, 0.1631, 0.8624], ["O", 0.481, 0.0463, 0.888], ["Si", 0.1875, 0.8234, 0.068], ["O", 0.1307, 0.0227, 0.3742], ["O", 0.2625, 0.9463, 0.7696], ["O", 0.6957, 0.7228, 0.282], ["O", 0.3608, 0.5147, 0.0294], ["O", 0.6524, 0.6947, 0.8774], ["Si", 0.8454, 0.0337, 0.4017], ["O", 0.1929, 0.8151, 0.4197], ["O", 0.0739, 0.1087, 0.6742], ["Si", 0.8278, 0.0964, 0.0501], ["O", 0.6593, 0.9961, 0.7773], ["O", 0.6109, 0.4227, 0.6976], ["Si", 0.0985, 0.4776, 0.2355], ["O", 0.5017, 0.8322, 0.8315], ["O", 0.1237, 0.6608, 0.5688], ["O", 0.6422, 0.4995, 0.2762], ["O", 0.4228, 0.4658, 0.3789], ["O", 0.0521, 0.5878, 0.301], ["Si", 0.7903, 0.7919, 0.3699], ["Si", 0.1886, 0.2333, 0.9573], ["O", 0.147, 0.5222, 0.7491], ["O", 0.9053, 0.7235, 0.3875], ["Si", 0.5254, 0.9602, 0.7894], ["Si", 0.2701, 0.5815, 0.0946], ["O", 0.483, 0.2505, 0.9528], ["Mg", 0.1538, 0.0281, 0.8443], ["Si", 0.0702, 0.1413, 0.367], ["Si", 0.9239, 0.5984, 0.3366], ["O", 0.5723, 0.4849, 0.9062], ["O", 0.1474, 0.5099, 0.1128], ["O", 0.7885, 0.1308, 0.9177], ["O", 0.2394, 0.2642, 0.6395], ["Si", 0.7191, 0.3426, 0.7038], ["O", 0.9941, 0.4474, 0.8883], ["O", 0.7389, 0.8082, 0.4949], ["Si", 0.9569, 0.0274, 0.6553], ["Si", 0.1059, 0.2322, 0.6216], ["O", 0.8164, 0.9151, 0.3193], ["O", 0.0466, 0.7149, 0.7717], ["O", 0.3025, 0.6254, 0.4536], ["O", 0.9171, 0.9978, 0.5218], ["Si", 0.6436, 0.3627, 0.2604], ["Si", 0.0697, 0.6124, 0.6832], ["O", 0.9948, 0.383, 0.2241], ["Si", 0.3746, 0.2894, 0.653], ["Si", 0.9494, 0.8037, 0.7828], ["O", 0.5773, 0.3137, 0.3704], ["O", 0.0414, 0.3252, 0.6951], ["O", 0.7945, 0.3633, 0.8232], ["O", 0.3021, 0.8848, 0.1287], ["O", 0.9132, 0.9902, 0.0564], ["O", 0.5702, 0.32, 0.1445], ["O", 0.0818, 0.1476, 0.9393], ["O", 0.8548, 0.0857, 0.7125], ["Si", 0.4443, 0.3337, 0.3943], ["Si", 0.2341, 0.9477, 0.4178], ["O", 0.135, 0.2123, 0.2716], ["O", 0.3229, 0.6118, 0.2293], ["O", 0.723, 0.0819, 0.4011], ["O", 0.8424, 0.3921, 0.0484], ["O", 0.775, 0.3259, 0.2519], ["Si", 0.3221, 0.9229, 0.655], ["O", 0.0721, 0.2197, 0.4849], ["Si", 0.5569, 0.7234, 0.7778], ["Mg", 0.4696, 0.3997, 0.0289], ["O", 0.4813, 0.6072, 0.7468], ["Si", 0.8781, 0.3244, 0.1633], ["O", 0.2256, 0.699, 0.0363], ["Si", 0.7351, 0.7314, 0.6073], ["O", 0.2845, 0.1549, 0.8948], ["O", 0.7074, 0.0767, 0.1121], ["O", 0.3988, 0.4023, 0.7368], ["O", 0.6539, 0.6067, 0.0839], ["Si", 0.3145, 0.5399, 0.3458], ["O", 0.4289, 0.1902, 0.7271], ["O", 0.8842, 0.5064, 0.4298], ["Si", 0.2543, 0.216, 0.2093], ["O", 0.9004, 0.1999, 0.1169], ["O", 0.9986, 0.9248, 0.7359], ["O", 0.8028, 0.5578, 0.9237], ["O", 0.6834, 0.2099, 0.7145], ["Si", 0.9955, 0.8923, 0.0218], ["O", 0.1859, 0.3469, 0.8819], ["O", 0.8414, 0.5802, 0.2184], ["Mg", 0.6497, 0.022, 0.2582], ["O", 0.3592, 0.2628, 0.2988], ["O", 0.7445, 0.6, 0.5712], ["Si", 0.7444, 0.1079, 0.783], ["O", 0.9473, 0.5472, 0.6487], ["O", 0.2819, 0.0919, 0.1656], ["O", 0.9367, 0.1105, 0.3333], ["Si", 0.6736, 0.5851, 0.9496], ["O", 0.458, 0.9642, 0.6653], ["O", 0.2058, 0.4473, 0.3233], ["Si", 0.841, 0.5073, 0.5601], ["O", 0.1277, 0.9102, 0.9678], ["O", 0.9225, 0.8202, 0.9179]]}, "run_times": ["r²SCAN and HSE06 on the channel in our DFT code, 2 runs (3 to 12 atoms): 8 to 30 s each on 16 vCPUs (AMD EPYC, Intel Xeon).", "melt, quench and vibrations of the glass with PET-MAD, 6 runs (116 atoms): 1,085 to 1,237 s each on 4 vCPUs (Intel Xeon).", "r²SCAN relaxation of the glass in our DFT code, 6 runs (116 atoms): 180 to 485 s each on 16 vCPUs (AMD EPYC, Intel Xeon).", "levels of the glass in our DFT code, once with HSE06 and twice with dielectric-dependent PBE0, 6 runs (116 atoms): 208 to 313 s each on 16 vCPUs (AMD EPYC).", "melt and quench of the film with PET-MAD, 16 runs (140 atoms): 2,086 to 3,187 s each on 4 vCPUs (AMD EPYC).", "relaxation of the sheet on the film with PET-MAD and D3, 16 runs (176 atoms): 376 to 740 s each on 4 vCPUs (AMD EPYC).", "r²SCAN+rVV10 relaxation of the stack in our DFT code, 16 runs (176 atoms): 54 to 127 s each on 16 vCPUs (AMD EPYC, Intel Xeon)."]}